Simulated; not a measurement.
{"formula": "Y2NiGa7", "space_group": "P4mm", "property": "electric field gradients and quadrupole couplings", "method": {"name": "r²SCAN", "program": "our DFT code", "known_error": "In our tests on 74 crystals, 83 quadrupole couplings of various elements lay typically 10% from the measured ones, and within 25% four times in five, though small ones can be far off."}, "notes": ["The gradients are for atoms at rest. Vzz is the tensor's principal value of largest size. A coupling is the size of eQVzz/h, for the isotope's tabulated quadrupole moment Q (Stone, IAEA, INDC(NDS)-0833, 2021). A site's number counts its element's sites in the structure's order.", "The gradient at Ni is less sure than the known error says. In our repeats of gradients over 0.3 × 10²¹ V/m² that passed our other checks, our DFT code's and VASP's sizes differed by over a quarter at 17 of 48 sites of Ni and 12 of 44 of Ir, against 4% of all others."], "caution": "Some of these results are doubtful; see the notes after them.", "structure": {"cell": {"a": 4.168, "c": 10.443}, "sites": [["Y", "1a", 0, 0, 0], ["Y", "1b", 0.5, 0.5, 0.4773], ["Ni", "1a", 0, 0, 0.3471], ["Ga", "1a", 0, 0, 0.5655], ["Ga", "1b", 0.5, 0.5, 0.0905], ["Ga", "1b", 0.5, 0.5, 0.8606], ["Ga", "2c", 0.5, 0, 0.2425], ["Ga", "2c", 0.5, 0, 0.7205]], "relaxed_in": "r²SCAN", "starting_structure": "a guess, made by putting other elements into another crystal's structure, and relaxing or resizing it with learned potentials"}, "values": {"sites": {"Y1": {"Vzz_1e21_V_per_m2": 3.46, "asymmetry": 0.0}, "Y2": {"Vzz_1e21_V_per_m2": 4.62, "asymmetry": 0.0}, "Ni": {"Vzz_1e21_V_per_m2": -0.44, "asymmetry": 0.0, "isotope": "61Ni", "quadrupole_coupling_size_MHz": 1.71, "highest_NQR_line_MHz": 0.856}, "Ga1": {"Vzz_1e21_V_per_m2": -3.69, "asymmetry": 0.0, "Vzz_axis": "along c (towards a neighbouring Ni)", "isotope": "69Ga", "quadrupole_coupling_size_MHz": 15.2, "highest_NQR_line_MHz": 7.62}, "Ga2": {"Vzz_1e21_V_per_m2": 0.93, "asymmetry": 0.0, "Vzz_axis": "along c (towards a neighbouring Ga)", "isotope": "69Ga", "quadrupole_coupling_size_MHz": 3.85, "highest_NQR_line_MHz": 1.92}, "Ga3": {"Vzz_1e21_V_per_m2": -1.28, "asymmetry": 0.0, "Vzz_axis": "along c (towards a neighbouring Ga)", "isotope": "69Ga", "quadrupole_coupling_size_MHz": 5.31, "highest_NQR_line_MHz": 2.65}, "Ga4": {"Vzz_1e21_V_per_m2": 8.12, "asymmetry": 0.36, "Vzz_axis": "at right angles to c", "isotope": "69Ga", "quadrupole_coupling_size_MHz": 33.6, "highest_NQR_line_MHz": 17.1}, "Ga5": {"Vzz_1e21_V_per_m2": -4.98, "asymmetry": 0.47, "Vzz_axis": "along c", "isotope": "69Ga", "quadrupole_coupling_size_MHz": 20.6, "highest_NQR_line_MHz": 10.7}}}, "ground_state": {"method": "r²SCAN", "program": "our DFT code", "energy_above_hull_meV_per_atom": 47, "magnetic_order": "none"}, "notes_on_the_results": {"notes": ["By Löwdin's projections, Ga1's p orbital along the axis of Vzz holds 0.81 electrons, and the two across it 0.77 each on average; Ga4's p orbital along the axis of Vzz holds 0.63 electrons, and the two across it 0.83 each on average; Ga5's p orbital along the axis of Vzz holds 0.79 electrons, and the two across it 0.64 each on average. These counts move charge from anions to cations, so they compare only between sites with like neighbours, and to about 0.03 electron. In our tests an imbalance of under 0.2 electron followed the gradient poorly.", "At Y1, Y2 and Ni, a coarser mesh of k-points may change the gradient by up to a quarter, or by 0.04 × 10²¹ V/m² where it is small."]}, "run_times": {"this_property": ["Our DFT code, r²SCAN single point with electric field gradients (10 atoms, 2,250 k-points): 24 s on 16 vCPUs (AMD EPYC).", "Our DFT code, r²SCAN single point with electric field gradients (10 atoms, 968 k-points): 47 s on 4 vCPUs (AMD EPYC).", "Our DFT code, r²SCAN single point (10 atoms, 486 k-points): 56 s on 4 vCPUs (Intel Xeon).", "Together these used 13 vCPU-minutes."]}}